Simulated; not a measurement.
{"formula": "Ca3Zn8Ga3", "space_group": "Immm", "property": "Bader charges", "method": {"name": "r²SCAN, with Bader's analysis of the density", "program": "our DFT code", "known_error": "In our tests on over 100 crystals, our DFT code's and VASP's mean charges of an element differed by 0.01 e in the median, and by about 0.3 e at most, in perchlorates, where our DFT code's match a calculation with all the electrons."}, "notes": ["Sites are numbered by element in the order of the structure's list, and are given only where an element's atoms differ by 0.05 e or more.", "A Bader charge is not an oxidation state: in a salt it's usually smaller, and in an alloy it also counts how the atoms share the space.", "Our own script averages the atoms' charges, and gives any maximum of the density on a bond between two like atoms of a non-metal or metalloid to those atoms.", "Electrons between the atoms, as in an electride, count as an atom's unless the density has a maximum there."], "values": {"mean_charges_e": {"Ca": 1.36, "Zn": -0.36, "Ga": -0.39}, "charges_of_unlike_sites_e": {"Zn1": -0.31, "Zn2": -0.42, "Ga1": -0.43, "Ga2": -0.38}, "mean_basin_volumes_Å3": {"Ca": 13.9, "Zn": 19.3, "Ga": 20.6}}, "structure": {"cell": {"a": 4.271, "b": 9.508, "c": 12.71}, "sites": [["Ca", "2a", 0, 0, 0], ["Ca", "4i", 0, 0, 0.3079], ["Zn", "8l", 0, 0.2781, 0.1342], ["Zn", "8l", 0, 0.3644, 0.3316], ["Ga", "2d", 0.5, 0, 0.5], ["Ga", "4h", 0, 0.2169, 0.5]], "relaxed_in": "r²SCAN", "starting_structure": "a calculated one from the Alexandria database"}, "ground_state": {"method": "r²SCAN", "program": "our DFT code", "energy_above_hull_meV_per_atom": 59, "magnetic_order": "none"}, "run_times": {"this_property": ["Our DFT code, r²SCAN single point with Bader charges (14 atoms, 400 k-points): 17 s on 16 vCPUs (AMD EPYC)."]}}